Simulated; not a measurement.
{"material": "amorphous SiO₂/largely crystalline HfO₂ with an oxide layer of 75% Ti and 25% Te", "family": "dipole layers between amorphous silica and largely crystalline hafnia", "design": {"dopant": "Ti", "codopant": "Te", "share": 25}, "added_cations_1e14_per_cm2": {"Te": 1.81, "Ti": 5.44}, "method": "Learned potentials made this structure. NEP89 quenched the two films, and PET-MAD relaxed them, and then, with every mass set to 25 u, melted the middle of the stack at 5000 K, held it at 3200 K for 4.5 ps, cooled it to 1400 K in 9 ps and then to 100 K, and relaxed it. r²SCAN at 500 eV (PAW, Γ point, dipole correction) then relaxed it for up to 12 steps, towards 0.12 eV/Å. Atoms tagged 0 stayed where the potentials put them, and those tagged 2 moved as one body. The undoped stacks' and crystalline oxides' values were calculated beforehand in the DFT code, with the same PAW files. A threshold shift is the vacuum step of a blank, which is the same stack with a layer of HfO₂, less this stack's.", "check_against_measurements": "This method missed its check: for six elements, differences between mean shifts were 0.32 V off, where 0.25 was allowed and predicting no change gives 0.44. That supports a large change's direction, and not its size. The other quantities are unchecked. No measured shift was compared for Te. Measured with Ti alone, in other stacks: about +0.25 V for 1 nm of its oxide (Maeng et al., Applied Physics Letters 96, 082905, 2010).", "limits": "There is no silicon channel, gate metal or fixed charge, and the layer was put at the interface by hand. The potentials have no explicit long-range electrostatics. PET-MAD's energies favour large dipoles more than r²SCAN's do, so it probably exaggerates differences between layers. The slab's free faces can set its gap. The melt's height is fixed by an assumed volume for each oxide, which the added thickness mostly repeats.", "note": "This is one small glass. Its step scatters from glass to glass by 0.6 to 1.2 V, depending on the layer, so only the mean of many is a prediction. A state's shares are as the DFT code divides it among the atoms, and another division would give other shares.", "zero_of_the_shifts": "The blank only adds HfO₂ to HfO₂, which should shift nothing, yet its vacuum step lies 0.26 ± 0.05 V from that of the stack with no layer, for an unknown cause. So the zero of these shifts is unsure by about that much, and those from the blank were mostly more negative than the measured ones.", "threshold_shift_of_all_cells_V": {"mean": -0.373, "standard_error": 0.063, "cells": 126, "mean_from_the_stack_with_no_layer": -0.104}, "r2SCAN": {"vacuum_step_hafnia_less_silica_eV": -0.408, "slab_gap_eV": 2.843, "highest_filled_state_shares": {"Si": 0.03, "O": 0.95, "Hf": 0.01, "Ti": 0.0, "Te": 0.0}, "lowest_empty_state_shares": {"Si": 0.01, "O": 0.25, "Hf": 0.03, "Ti": 0.62, "Te": 0.09}, "threshold_shift_V": 0.012, "largest_force_left_eV_per_angstrom": 0.108, "dopants": {"Te": {"effective_coordination_number": 3.09, "oxygen_bond_angstrom": 1.899, "share_of_its_oxygens_on_Si": 0.0, "share_of_its_oxygens_on_Hf": 0.33}, "Ti": {"effective_coordination_number": 4.58, "oxygen_bond_angstrom": 1.897, "share_of_its_oxygens_on_Si": 0.17, "share_of_its_oxygens_on_Hf": 0.62}}, "Si_O_Si_bridges": 44, "oxygens_on_one_Si": 8, "O_O_bonds": 0}, "structure_from_the_learned_potentials": {"cell_angstrom": [10.5, 10.5, 30.0], "elements": "Si O O Si Si Si Si O O Si Si O Si O O O O O O Si O O Si O O O O Si O Si O Si O O O O O O Si O O O Si O Si O Si Si O Si O Si Si O O Si O O O O O O O Si O Si O O O O O O O O O O Hf O O O O O O Hf Hf O Hf Hf Hf Hf O Hf O O Hf Hf Hf O O O O O O Hf Hf O O O O O O O Hf O O Hf O O O O O Hf O Hf O O O O O O O Hf O Hf O Hf Hf O O O Hf O Hf Hf O O O Ti Ti O Te O O O O Te O O O Ti O O O Ti Ti Ti O O", "tags": "111001111100101010001101100110101000101010111000011100101001101101110101111211211211111112111211211121221121112122111221211122121221121121112211111111111111111111111111", "positions_angstrom": [[8.076, 2.034, 11.964], [3.706, 3.774, 10.953], [1.485, 7.654, 12.288], [3.596, 3.694, 6.539], [5.059, 10.08, 8.359], [8.74, 5.563, 13.131], [2.72, 6.643, 11.906], [8.17, 0.502, 11.42], [10.159, 4.754, 13.407], [1.447, 9.276, 12.213], [6.963, 6.134, 8.126], [6.933, 4.547, 8.417], [9.328, 9.97, 10.934], [4.485, 0.013, 5.148], [4.16, 2.979, 13.568], [4.47, 0.942, 7.663], [2.157, 9.972, 10.949], [0.477, 1.61, 7.806], [4.698, 9.013, 7.211], [1.615, 8.083, 6.998], [1.68, 3.084, 12.739], [10.391, 5.995, 9.205], [4.222, 6.594, 6.492], [0.097, 4.314, 11.026], [7.758, 3.156, 10.825], [10.227, 4.294, 7.148], [6.672, 10.283, 8.525], [5.325, 8.136, 12.842], [4.205, 0.914, 11.972], [5.058, 1.201, 6.145], [7.608, 4.465, 13.518], [3.952, 9.093, 5.747], [10.057, 0.069, 9.644], [4.401, 7.62, 5.211], [2.312, 8.982, 5.788], [0.42, 6.954, 6.925], [4.022, 7.614, 11.953], [8.428, 6.353, 7.424], [4.052, 2.979, 9.546], [5.656, 6.439, 7.234], [10.389, 9.775, 12.184], [4.059, 3.789, 8.086], [3.486, 0.364, 10.66], [3.128, 1.64, 9.707], [7.087, 3.18, 9.321], [4.502, 2.638, 5.695], [7.608, 0.792, 7.626], [0.862, 3.185, 7.623], [8.03, 2.126, 8.498], [7.681, 7.373, 10.9], [0.592, 6.55, 15.777], [0.985, 5.074, 9.945], [9.959, 5.845, 7.664], [2.048, 3.235, 6.523], [8.765, 8.518, 10.558], [10.395, 0.1, 8.06], [6.947, 6.933, 9.526], [1.39, 3.783, 9.05], [3.802, 5.15, 5.89], [4.415, 9.833, 9.791], [5.316, 9.616, 13.48], [8.996, 0.065, 7.197], [2.97, 5.352, 12.873], [3.216, 3.75, 12.528], [0.916, 9.347, 7.799], [0.17, 3.572, 12.412], [5.624, 2.57, 9.629], [6.587, 8.031, 11.852], [6.688, 1.162, 6.31], [2.205, 5.997, 10.48], [2.917, 7.122, 7.406], [8.427, 6.125, 11.641], [6.323, 8.53, 21.077], [1.723, 3.487, 20.098], [0.484, 8.666, 20.045], [6.772, 0.302, 24.852], [5.029, 1.091, 13.79], [0.265, 9.098, 15.132], [8.702, 6.079, 23.211], [7.72, 6.925, 16.574], [7.91, 2.859, 17.66], [9.966, 4.038, 22.47], [3.792, 2.635, 17.867], [4.03, 4.687, 18.103], [0.434, 4.317, 18.768], [9.72, 2.866, 19.787], [2.439, 8.698, 19.708], [5.767, 6.693, 15.901], [0.276, 2.39, 21.502], [5.3, 5.879, 23.721], [9.506, 8.33, 17.449], [5.641, 2.285, 21.846], [9.089, 7.661, 21.122], [3.613, 9.47, 23.679], [6.871, 10.235, 20.034], [10.377, 5.975, 21.998], [7.639, 7.657, 22.505], [3.985, 2.462, 20.715], [9.183, 2.829, 15.254], [3.799, 0.404, 15.477], [6.684, 4.88, 24.695], [0.974, 1.153, 15.218], [0.404, 7.58, 22.975], [5.532, 9.921, 23.661], [5.651, 6.882, 20.01], [8.838, 0.083, 20.107], [7.446, 2.745, 22.762], [6.143, 6.173, 21.9], [5.844, 3.83, 18.535], [4.382, 8.28, 18.807], [2.024, 2.542, 22.596], [0.108, 5.866, 20.019], [2.776, 0.614, 22.424], [6.098, 7.949, 23.831], [4.873, 0.354, 18.432], [9.297, 7.223, 19.128], [5.646, 6.165, 18.011], [6.418, 0.334, 22.044], [4.658, 4.166, 22.698], [6.641, 4.68, 15.913], [3.546, 6.61, 24.223], [3.036, 4.215, 21.542], [9.456, 0.364, 16.775], [9.074, 1.44, 18.454], [8.581, 9.336, 23.123], [9.925, 0.87, 22.566], [5.806, 8.73, 16.56], [8.937, 2.466, 24.801], [9.444, 5.395, 17.861], [1.873, 5.705, 22.189], [4.493, 1.356, 23.248], [7.433, 4.959, 17.864], [6.111, 1.989, 15.631], [8.214, 0.994, 23.682], [4.027, 5.355, 20.006], [10.216, 9.426, 21.796], [8.338, 4.121, 23.896], [6.47, 1.748, 19.967], [1.313, 0.908, 20.528], [3.554, 10.364, 20.694], [2.496, 7.737, 22.979], [1.491, 9.669, 22.727], [5.916, 1.997, 17.766], [2.986, 1.316, 19.299], [2.953, 8.46, 16.083], [7.293, 0.304, 17.955], [1.938, 7.306, 18.293], [2.173, 6.693, 16.678], [2.273, 10.007, 15.264], [9.609, 2.347, 12.491], [0.549, 2.957, 15.654], [7.594, 6.022, 19.611], [2.495, 10.15, 18.133], [8.841, 6.81, 14.13], [7.014, 1.952, 13.242], [9.508, 0.012, 14.922], [1.964, 4.819, 17.569], [8.21, 9.119, 15.259], [3.343, 7.725, 21.219], [4.244, 9.412, 17.417], [5.508, 7.051, 14.031], [3.876, 5.866, 16.332], [2.255, 9.831, 13.507], [7.669, 9.049, 17.174], [9.54, 7.478, 15.663], [7.344, 3.269, 14.885], [0.279, 2.573, 17.499], [7.402, 8.433, 18.887]]}, "structure_after_r2SCAN": {"cell_angstrom": [10.5, 10.5, 30.0], "elements": "Si O O Si Si Si Si O O Si Si O Si O O O O O O Si O O Si O O O O Si O Si O Si O O O O O O Si O O O Si O Si O Si Si O Si O Si Si O O Si O O O O O O O Si O Si O O O O O O O O O O Hf O O O O O O Hf Hf O Hf Hf Hf Hf O Hf O O Hf Hf Hf O O O O O O Hf Hf O O O O O O O Hf O O Hf O O O O O Hf O Hf O O O O O O O Hf O Hf O Hf Hf O O O Hf O Hf Hf O O O Ti Ti O Te O O O O Te O O O Ti O O O Ti Ti Ti O O", "tags": "111001111100101010001101100110101000101010111000011100101001101101110101111211211211111112111211211121221121112122111221211122121221121121112211111111111111111111111111", "positions_angstrom": [[8.007, 2.098, 11.996], [3.635, 3.79, 10.939], [1.404, 7.689, 12.223], [3.596, 3.694, 6.539], [5.059, 10.08, 8.359], [8.586, 5.644, 13.162], [2.663, 6.71, 11.842], [8.117, 0.582, 11.411], [10.023, 4.861, 13.414], [1.339, 9.311, 12.16], [6.963, 6.134, 8.126], [6.933, 4.547, 8.417], [9.24, 10.024, 10.907], [4.485, 0.013, 5.148], [4.108, 3.077, 13.552], [4.47, 0.942, 7.663], [2.088, 9.998, 10.913], [0.477, 1.61, 7.806], [4.698, 9.013, 7.211], [1.615, 8.083, 6.998], [1.6, 3.195, 12.799], [10.368, 5.997, 9.204], [4.222, 6.594, 6.492], [0.088, 4.368, 11.04], [7.725, 3.206, 10.83], [10.227, 4.294, 7.148], [6.672, 10.283, 8.525], [5.215, 8.218, 12.811], [4.06, 0.975, 11.975], [5.058, 1.201, 6.145], [7.442, 4.543, 13.5], [3.952, 9.093, 5.747], [10.02, 0.088, 9.632], [4.401, 7.62, 5.211], [2.312, 8.982, 5.788], [0.42, 6.954, 6.925], [3.938, 7.711, 11.887], [8.428, 6.353, 7.424], [4.029, 2.991, 9.548], [5.656, 6.439, 7.234], [10.288, 9.797, 12.146], [4.059, 3.789, 8.086], [3.42, 0.39, 10.638], [3.092, 1.658, 9.666], [7.073, 3.183, 9.321], [4.502, 2.638, 5.695], [7.608, 0.792, 7.626], [0.862, 3.185, 7.623], [8.03, 2.126, 8.498], [7.594, 7.431, 10.897], [0.279, 6.7, 15.821], [0.976, 5.084, 9.932], [9.959, 5.845, 7.664], [2.048, 3.235, 6.523], [8.64, 8.593, 10.514], [10.395, 0.1, 8.06], [6.898, 6.93, 9.527], [1.39, 3.783, 9.05], [3.802, 5.15, 5.89], [4.397, 9.876, 9.797], [5.204, 9.696, 13.457], [8.996, 0.065, 7.197], [2.916, 5.433, 12.821], [3.14, 3.823, 12.514], [0.916, 9.347, 7.799], [0.088, 3.67, 12.447], [5.604, 2.582, 9.642], [6.502, 8.082, 11.858], [6.688, 1.162, 6.31], [2.191, 6.04, 10.417], [2.917, 7.122, 7.406], [8.363, 6.218, 11.665], [5.98, 8.659, 21.094], [1.378, 3.645, 20.122], [0.135, 8.797, 20.077], [6.418, 0.437, 24.876], [4.887, 1.162, 13.79], [-0.009, 9.238, 15.164], [8.348, 6.213, 23.236], [7.356, 7.062, 16.603], [7.593, 2.993, 17.696], [9.612, 4.173, 22.495], [3.452, 2.759, 17.88], [3.686, 4.819, 18.124], [0.094, 4.458, 18.795], [9.386, 2.997, 19.798], [2.096, 8.85, 19.763], [5.424, 6.773, 15.894], [-0.087, 2.525, 21.532], [4.946, 6.013, 23.746], [9.147, 8.454, 17.487], [5.287, 2.423, 21.875], [8.74, 7.784, 21.155], [3.258, 9.605, 23.704], [6.516, 10.375, 20.053], [10.023, 6.106, 22.033], [7.284, 7.791, 22.53], [3.624, 2.581, 20.756], [8.934, 3.004, 15.314], [3.561, 0.529, 15.421], [6.33, 5.015, 24.72], [0.742, 1.305, 15.22], [0.05, 7.714, 23.0], [5.178, 10.056, 23.686], [5.293, 6.999, 20.04], [8.479, 0.22, 20.13], [7.092, 2.88, 22.786], [5.793, 6.298, 21.916], [5.504, 3.957, 18.503], [4.044, 8.417, 18.857], [1.67, 2.676, 22.621], [-0.247, 5.994, 20.049], [2.422, 0.748, 22.448], [5.744, 8.084, 23.856], [4.554, 0.477, 18.44], [8.962, 7.356, 19.169], [5.287, 6.289, 18.025], [6.063, 0.469, 22.068], [4.304, 4.3, 22.722], [6.355, 4.801, 15.892], [3.192, 6.745, 24.248], [2.674, 4.342, 21.583], [9.253, 0.563, 16.79], [8.751, 1.561, 18.462], [8.227, 9.471, 23.147], [9.571, 1.005, 22.591], [5.433, 8.807, 16.572], [8.583, 2.6, 24.825], [9.111, 5.542, 17.873], [1.519, 5.839, 22.213], [4.138, 1.491, 23.272], [7.104, 5.094, 17.88], [5.895, 2.086, 15.623], [7.86, 1.129, 23.706], [3.691, 5.464, 20.027], [9.859, 9.551, 21.838], [7.984, 4.256, 23.921], [6.108, 1.88, 19.969], [0.981, 1.066, 20.544], [3.205, 10.488, 20.718], [2.142, 7.872, 23.004], [1.137, 9.803, 22.752], [5.597, 2.118, 17.761], [2.65, 1.468, 19.324], [2.615, 8.631, 16.131], [6.989, 0.417, 17.931], [1.625, 7.447, 18.335], [1.858, 6.859, 16.712], [2.008, 10.173, 15.226], [9.529, 2.44, 12.546], [0.288, 3.082, 15.706], [7.245, 6.155, 19.62], [2.173, 10.285, 18.18], [8.578, 6.871, 14.198], [6.915, 2.0, 13.247], [9.224, 0.132, 14.976], [1.626, 4.969, 17.589], [7.924, 9.27, 15.323], [3.003, 7.851, 21.251], [3.887, 9.529, 17.463], [5.307, 7.148, 14.02], [3.533, 6.005, 16.327], [2.067, 9.872, 13.494], [7.247, 9.093, 17.199], [9.234, 7.619, 15.714], [7.1, 3.396, 14.892], [0.023, 2.698, 17.543], [7.056, 8.563, 18.924]]}, "run_times": ["melt and quench of 2 cells with the learned potential PET-MAD, 64 runs (168 atoms): 2,744 to 5,994 s each on 4 vCPUs (AMD EPYC, Intel Xeon).", "r²SCAN relaxation, 128 runs (168 atoms): 97 to 1,153 s each on 16 vCPUs (AMD EPYC, Intel Xeon).", "HSE06 single point, 4 runs (168 atoms): 422 to 689 s each on 16 vCPUs (AMD EPYC, Intel Xeon)."]}